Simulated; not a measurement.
{"formula": "La4CoGa2", "space_group": "P2_1/m", "property": "a calculation that gave no result", "of": {"calculation": "the spins' linear response", "settings": {"transition": "Curie", "functional": "r2SCAN"}}, "method": {"name": "the spins' linear response, for the crystal as relaxed in r²SCAN", "program": "dft"}, "notes": ["The remaining notes are on the crystal's structure and ground state.", "r²SCAN puts the magnetic metals Cr, Fe and Co too low in energy beside many of their compounds, so one that has been made can seem unstable, most of all where that element is among its competing phases."], "caution": "The crystal's structure or ground state is in some doubt; see the notes after the results.", "structure": {"cell": {"a": 6.963, "b": 7.22, "c": 8.317, "beta": 112.35}, "sites": [["La", "2e", 0.1154, 0.25, 0.4192], ["La", "2e", 0.1247, 0.25, 0.8566], ["La", "4f", 0.3842, 0.5193, 0.2155], ["Co", "2e", 0.028, 0.25, 0.1131], ["Ga", "2e", 0.6847, 0.25, 0.1305], ["Ga", "2e", 0.7043, 0.25, 0.4925]], "relaxed_in": "r²SCAN", "starting_structure": "a calculated one from the Alexandria database"}, "ground_state": {"method": "r²SCAN", "program": "dft", "energy_above_hull_meV_per_atom": 79, "magnetic_order": "ferromagnetic", "kind_of_order_is_decided_in_this_method": false}, "notes_on_the_results": {"notes": ["The calculation in r²SCAN gave no ordering temperature. The response couldn't be completed, as happens where a moment dies on the finer mesh or the state is unstable, so there are no values.", "The remaining notes are on the crystal's structure and ground state.", "The magnetic order is undecided, since a rougher run with opposed spins, which are slight within the atomic spheres, ended near or below parallel spins and wasn't followed up. DFT often gives a metal weak moments that the real one lacks, so this one's may not be real."]}, "run_times": {"this_calculation": ["r²SCAN single point (14 atoms, 48 k-points, spin-polarised, light settings): 47 s on 4 vCPUs (AMD EPYC).", "r²SCAN single point with exchange couplings, stopped by an error (14 atoms, 252 k-points, spin-polarised): 13 min on 16 vCPUs (AMD EPYC).", "Together these used 3.4 vCPU-hours."]}}